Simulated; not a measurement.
{"step": "cyclo[CH(O)CHCH2CHCHCH]* → cyclo[CCH(O)CHCHCHCH2]* + H*", "face": "Rh(211)", "about": "Part of a network of reactions for the thermal atomic layer deposition of Rh on itself. The slab was cut from the crystal at rev-vdW-DF2's lattice (a = 3.811 Å), and is 8.4 Å thick, with its lowest 50% of atoms held. It has (111) terraces three atoms wide, between (100) steps. In rev-vdW-DF2's tests of this slab with Cl, CO and an adatom, a finer k-mesh than the energies' moved an energy of adsorption by up to 0.02 eV (1.3%), a wider cell (where the site was the same) by 0.006 eV (0.4%), and more held layers by 0.03 eV (1.7%), where the percentages are of those energies' mean size. The clean slab has no moment in rev-vdW-DF2, but r²SCAN+rVV10 has a magnetic state that is 2 meV an atom lower, which isn't used.", "method": "Plane-wave PAW DFT in our DFT code. rev-vdW-DF2 made the structures and vibrations, from starts that learned potentials proposed, and r²SCAN+rVV10, optB88-vdW and RPBE are single points on those structures. optB88-vdW is close kin to rev-vdW-DF2, so their agreement shows little, and RPBE has no dispersion, so it binds large fragments too weakly. A star marks what is adsorbed. Each fragment is alone in its cell on a clean face, where a film that grows is crowded and rough. Energies are electronic, with no zero-point energy unless they say so. The slab is Rh72, with its lowest 36 atoms held, in a cell of 1.07 nm² by 25 Å, with a dipole correction. Its k-mesh is 2×2 shifted for structures and 3×3 for energies, which are extrapolated from a Gaussian smearing of 0.2 eV. Each energy had a search for lower electronic states. rev-vdW-DF2's also tested for a magnet, and the other methods have spin only where it found one. Wavenumbers are with the slab held still, so by the reduced mass the stretch of a bond to one of its atoms is too low, by up to about half where that atom is much the lighter. Reactants and products are each at their lowest found, and apart, from runs that aren't among those timed here. Atoms count as bonded within 1.22 times the sum of their covalent radii plus 0.1 Å, and hollows of different stacking aren't told apart.", "search": "The learned potential PET-MAD began 18 scans and 40 guesses with the bonds half made, and refined the lowest, which it also tried at 24 other places. Another learned potential climbed from 32 copies of the lowest tops. DFT tried 1 of the lowest paths, and a lower one may exist. Moves between sites and conformers are taken to be faster than the step. One calculator jumped between all these structures, which is the likely cause of any warning on its trajectory's energy.", "known_errors": ["Against 15 barriers of small molecules on Ru, Rh, Ir and NiAl, derived from measurements (three are those of functionals that match molecular beams, one of them RPBE), the mean absolute error was 0.41 eV (46% of the mean size) in rev-vdW-DF2, 0.50 (55%) in r²SCAN+rVV10, 0.35 (39%) in optB88-vdW and 0.16 (18%) in RPBE. On average rev-vdW-DF2 put the 7 from the gas 0.56 eV (77%) too low, the 5 splittings on the surface 0.29 eV (31%) too low and the 3 recombinations 0.28 eV (22%) too high. In rev-vdW-DF2, 29 differences between them of over 0.2 eV (0.87 on average) were 58% off, and 86% had the right sign. So rev-vdW-DF2 missed our pass mark (0.2 eV and 25%, with differences under 50% off and 85% right in sign). RPBE met it. Trends between faces are barely tested. No measured case had a halogen, a precursor or a large ligand, or was on Mo or a silicide.", "A random 162 steps were searched again on PET-MAD alone, about three times as hard and from another seed. In rev-vdW-DF2 its top was over 0.1 eV lower (about 14% of a typical barrier) in 24, and that much higher in 11. Only 10 of the lower ones were converged saddles that lead to the products, and those were at most 0.5 eV lower.", "As a test of the program alone, VASP made r²SCAN+rVV10 single points on the same structures for 1099 steps of smaller fragments without spin. Its barriers differed from our DFT code's by a mean 0.004 eV (0.6% of their mean size), and by at most 0.03."], "outcome": "The top is a saddle that was converged on DFT's forces, with a negative curvature along its mode. DFT relaxations from its two sides gave the structures before and after it. Those could stop at 0.05 eV/Å, so either may be a shelf and no true minimum.", "top_above_the_reactants_eV": {"rev-vdW-DF2": 0.44, "r²SCAN+rVV10": 0.28, "optB88-vdW": 0.6, "RPBE": 1.02, "range": "0.74 eV, 126% of their mean size (0.32 eV without RPBE)"}, "reaction_energy_eV": {"rev-vdW-DF2": -0.32, "r²SCAN+rVV10": -0.55, "optB88-vdW": -0.18, "RPBE": 0.27, "range": "0.82 eV, 248% of their mean size (0.37 eV without RPBE)", "signs": "differ, but only by RPBE's"}, "rates": {"about": "By transition-state theory, at kT/h over the highest in free energy of the top and the two sides, with no tunnelling, diffusion or count of equivalent paths. Where two fragments meet, a constant is per site, and is to be multiplied by both coverages. The adsorbate's atoms vibrate harmonically on a rigid slab, with imaginary modes and those under 50 cm⁻¹ raised to that, which understates the entropy of what is loosely bound.", "°C": [200, 300, 400], "forward": {"rev-vdW-DF2_zero_point_change_to_the_top_eV": -0.15, "rev-vdW-DF2_prefactor_over_the_top_at_300_°C_per_s": "3.4e+12", "log10_rate_constant_per_s": {"rev-vdW-DF2": [9.4, 10.0, 10.4], "r²SCAN+rVV10": [11.1, 11.4, 11.6], "optB88-vdW": [7.7, 8.6, 9.3], "RPBE": [3.2, 4.9, 6.1], "range": [7.9, 6.5, 5.5], "range_without_RPBE": [3.4, 2.8, 2.3]}}, "backward": {"rev-vdW-DF2_zero_point_change_to_the_top_eV": 0.0, "rev-vdW-DF2_prefactor_over_the_top_at_300_°C_per_s": "7.3e+12", "log10_rate_constant_per_s": {"rev-vdW-DF2": [4.7, 6.1, 7.2], "r²SCAN+rVV10": [3.9, 5.5, 6.6], "optB88-vdW": [4.6, 6.1, 7.1], "RPBE": [4.8, 6.2, 7.2], "range": [0.9, 0.7, 0.6], "range_without_RPBE": [0.8, 0.6, 0.6]}}}, "in_rev-vdW-DF2": {"apart": {"cyclo[CH(O)CHCH2CHCHCH]*": "O to 1 Rh; C to 1 Rh (×3); C to 2 Rh", "H*": "H to 2 Rh", "cyclo[CCH(O)CHCHCHCH2]*": "O to 2 Rh; C to 2 Rh; C to 1 Rh (×3)"}, "along_the_path": {"before": {"eV_against_the_top_on_the_structures_mesh": -0.07, "parting_C13–H14_Å": 1.21, "bonded": "O to 2 Rh; C to 1 Rh (×3); C to 2 Rh; H to 1 Rh"}, "top": {"eV_against_the_top_on_the_structures_mesh": 0.0, "parting_C13–H14_Å": 1.49, "bonded": "O to 2 Rh; C to 1 Rh (×3); C to 2 Rh; H to 1 Rh"}, "after": {"eV_against_the_top_on_the_structures_mesh": -0.65, "parting_C13–H14_Å": 2.92, "bonded": "O to 2 Rh; C to 1 Rh (×3); C to 2 Rh; H to 2 Rh"}}, "at_the_top": {"bonds_to_the_slab_Å": {"O1–Rh(s)": [2.07, 2.12], "C4–Rh(s)": [2.12], "C6–Rh(s)": [2.38], "C8–Rh(s)": [2.12], "C13–Rh(s)": [2.08, 2.14], "H14–Rh(s)": [1.64]}, "own_bonds_Å": {"O1–C2": 1.43, "C2–C4": 1.52, "C4–C6": 1.43, "C6–C8": 1.46, "C8–C10": 1.52, "C2–C13": 1.53, "C10–C13": 1.52}, "bader_charge_e": -0.72, "bader_charges_e": {"O1": -0.94, "C2": 0.51, "C4": -0.08, "C6": -0.11, "C8": -0.07, "C10": 0.04, "C13": -0.19}, "work_function_eV": {"clean": 5.15, "with_it": 4.47}, "d_band_centre_of_the_bonded_atoms_when_clean_eV": -1.78, "largest_move_of_a_slab_atom_Å": 0.15, "wavenumbers_cm-1": "698i 114 172 227 288 294 316 395 431 448 492 517 554 586 648 756 796 810 857 889 938 945 966 996 1041 1065 1111 1171 1211 1236 1249 1280 1337 1370 1389 1854 2803 2818 2847 2871 2985 3014", "structure_Å": "O1 0.00 0.00 0.75; C2 1.20 -0.35 1.43; H3 0.90 -0.56 2.49; C4 2.13 0.85 1.42; H5 1.71 1.74 1.90; C6 3.55 0.64 1.51; H7 4.15 1.46 1.96; C8 4.16 -0.67 1.43; H9 5.11 -0.76 1.97; C10 3.21 -1.82 1.65; H11 3.67 -2.78 1.35; H12 2.99 -1.91 2.74; C13 1.91 -1.58 0.88; H14 1.09 -2.62 1.56; Rh(s) 0.21 0.41 -1.32; Rh(s) -1.30 -1.44 0.03; Rh(s) 2.64 1.27 -0.59; Rh(s) 4.72 -0.50 -0.61; Rh(s) 2.27 -1.35 -1.22; Rh(s) 0.81 -3.14 0.04"}}, "run_times": ["a search for a fragment's poses with the learned potential PET-MAD (86 atoms): 724 s on 16 vCPUs (AMD EPYC).", "a search for a step's saddles with the learned potential PET-MAD (86 atoms): 432 s on 16 vCPUs (Intel Xeon).", "rev-vdW-DF2 search for a saddle and its ends in our DFT code, with the learned potential PET-MAD choosing the steps (86 atoms): 547 s on 16 vCPUs (AMD EPYC).", "rev-vdW-DF2 relaxation of a slab in our DFT code (72 atoms): 34 s on 16 vCPUs (AMD EPYC).", "rev-vdW-DF2 single point on a slab in our DFT code, with a search for lower electronic states, 3 runs (72 to 86 atoms): 25 to 949 s each on 16 vCPUs (AMD EPYC, Intel Xeon).", "r²SCAN+rVV10 single point on a slab in our DFT code, with a search for lower electronic states, 2 runs (72 to 86 atoms): 122 to 245 s each on 16 vCPUs (AMD EPYC, Intel Xeon).", "optB88-vdW single point on a slab in our DFT code, with a search for lower electronic states, 2 runs (72 to 86 atoms): 38 to 209 s each on 16 vCPUs (AMD EPYC, Intel Xeon).", "RPBE single point on a slab in our DFT code, with a search for lower electronic states, 2 runs (72 to 86 atoms): 29 to 61 s each on 16 vCPUs (AMD EPYC, Intel Xeon).", "searches for saddles and their ends with a learned potential, and not DFT (86 atoms): 26 s on one shared H100.", "rev-vdW-DF2 force constants of an adsorbate by finite differences in our DFT code, 3 runs (86 atoms): 770 to 2,055 s each on 16 vCPUs (Intel Xeon)."]}